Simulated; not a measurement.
{"formula": "YScO3", "space_group": "Ibca", "property": "Seebeck coefficient against doping and temperature", "of": {"carriers": "holes"}, "method": {"name": "Boltzmann equation at a constant relaxation time, on r²SCAN's bands with spin–orbit coupling", "program": "The DFT code and BoltzTraP2 26.3.1"}, "notes": ["BoltzTraP2 interpolated the bands from 66 k-points that symmetry leaves distinct, and misses further points near the edges by about 2 meV.", "Each mass is that of one parabolic band with as many holes and the same conductivity or Seebeck coefficient.", "The values without an axis are for grains of all orientations side by side.", "While one sign of carrier conducts, the coefficient depends on how the relaxation time changes with energy, and not on its length. The second set of values has scattering in proportion to the density of states, which in doped crystals missed measurements by more, nearly always falling short, and sometimes had the wrong sign.", "Doping only moves the Fermi level in the static crystal's bands, which is crude at 10²¹ per cm³. Phonon drag and polarons are left out, and whether the crystal can be so doped or so heated isn't calculated.", "The remaining notes are on the crystal's structure and ground state.", "The gap in r²SCAN is typically 20 to 30% too narrow, by our tests."], "caution": "Some of these results are doubtful; see the notes after them.", "values": {"net_doping_per_cm3": [1e+18, 1e+19, 1e+20, 1e+21], "seebeck_coefficient_microvolt_per_K": {"300 K": [717, 519, 322, 135], "600 K": [787, 589, 391, 195], "900 K": [826, 628, 429, 232]}, "seebeck_coefficient_with_scattering_by_density_of_states_microvolt_per_K": {"300 K": [662, 463, 268, 93], "600 K": [755, 556, 359, 169], "900 K": [801, 602, 404, 209]}, "seebeck_coefficient_by_axis_microvolt_per_K": {"a": {"300 K": [703, 505, 308, 123], "600 K": [774, 576, 377, 182], "900 K": [813, 615, 417, 220]}, "b": {"300 K": [738, 539, 342, 157], "600 K": [809, 610, 412, 216], "900 K": [843, 644, 446, 248]}, "c": {"300 K": [728, 530, 332, 138], "600 K": [791, 593, 395, 198], "900 K": [830, 632, 433, 236]}}, "conductivity_over_relaxation_time_1e18_per_ohm_m_s": {"300 K": [0.0069, 0.069, 0.67, 5.5], "600 K": [0.0042, 0.042, 0.42, 3.8], "900 K": [0.0031, 0.031, 0.31, 2.9]}, "conductivity_over_relaxation_time_by_axis_1e18_per_ohm_m_s": {"a": {"300 K": [0.011, 0.11, 1.0, 7.8], "600 K": [0.0058, 0.058, 0.57, 5.0], "900 K": [0.004, 0.04, 0.4, 3.6]}, "b": {"300 K": [0.004, 0.04, 0.39, 3.5], "600 K": [0.0029, 0.029, 0.29, 2.7], "900 K": [0.0023, 0.023, 0.23, 2.2]}, "c": {"300 K": [0.0062, 0.062, 0.61, 5.3], "600 K": [0.004, 0.04, 0.4, 3.6], "900 K": [0.003, 0.03, 0.3, 2.8]}}, "fermi_level_below_the_valence_band_top_eV": {"300 K": [-0.16, -0.1, -0.04, 0.03], "600 K": [-0.38, -0.26, -0.14, -0.01], "900 K": [-0.62, -0.44, -0.26, -0.07]}, "conductivity_mass_in_electron_masses": {"300 K": [4.1, 4.1, 4.2, 5.1], "600 K": [6.6, 6.6, 6.7, 7.5], "900 K": [9.0, 9.0, 9.1, 9.8]}, "seebeck_mass_in_electron_masses": {"300 K": [5.7, 5.7, 5.6, 5.3], "600 K": [4.9, 4.9, 4.8, 4.6], "900 K": [4.4, 4.4, 4.4, 4.2]}, "highest_power_factor_over_relaxation_time_1e10_W_per_m_K2_s": {"300 K": 11, "600 K": 14, "900 K": 16}, "doping_at_that_power_factor_per_cm3": {"300 K": 5e+20, "600 K": 1e+21, "900 K": 1e+21}, "seebeck_coefficient_at_that_power_factor_microvolt_per_K": {"300 K": 182, "600 K": 195, "900 K": 232}, "gap_of_these_bands_eV": 4.53}, "structure": {"cell": {"a": 10.187, "b": 10.213, "c": 10.293}, "sites": [["Y", "8d", 0.25, 0.0322, 0], ["Y", "8e", 0, 0.25, 0.0361], ["Sc", "8b", 0.25, 0.25, 0.25], ["Sc", "8c", 0.4626, 0, 0.25], ["O", "16f", 0.1098, 0.1505, 0.8744], ["O", "16f", 0.1163, 0.1082, 0.1616], ["O", "16f", 0.1577, 0.1224, 0.6182]], "relaxed_in": "r²SCAN", "starting_structure": "an ordered model of a disordered alloy, made by putting other elements into a structure from the Materials Project or the Crystallography Open Database and relaxing it with the learned potential PET-OMat"}, "ground_state": {"method": "r²SCAN", "program": "dft", "energy_above_hull_meV_per_atom": 38, "magnetic_order": "none"}, "notes_on_the_results": {"notes": ["The bands have a gap of 4.53 eV, against a gap of 4.54 eV without spin–orbit coupling.", "Within 0.3 eV of their top, the valence bands have maxima at a point near k = (0, 0.4, 0) (one valley), at Γ (one valley, 0.04 eV lower), at Γ (one valley, 0.10 eV lower), at a point near k = (0.78, 0.15, 0) (2 valleys, 0.14 eV lower) and further off at other points. Here k is in the reciprocal axes of the conventional cell. Valleys with a barrier of under 15 meV between them count as one.", "The highest power factor is sought among the dopings of 10¹⁷ to 10²¹ per cm³ that give the coefficient the carriers' own sign, and leave the Fermi level within 0.5 eV of the gap. At 600 and 900 K it is still rising at one of those limits.", "The remaining notes are on the crystal's structure and ground state.", "Another structure of this formula, one from the Materials Project in space group Pnma, lies 23 meV per atom below the crystal."], "on_the_method": {"known_error": "In our only tests with gaps over 1 eV in r²SCAN, on three oxides and TiCoSb, whose gaps reach 2.2 eV, it fell short of all 14 measured coefficients, typically by a third."}}, "run_times": {"this_property": ["r²SCAN+SOC single point with band energies (40 atoms, 3×3×3 k-mesh, bands at 17 k-points): 47 s on 16 vCPUs (Intel Xeon).", "r²SCAN+SOC single point with band energies (40 atoms, 3×3×3 k-mesh, bands at 77 k-points): 6 s on one H100 GPU.", "BoltzTraP2, band interpolation and Boltzmann transport (40 atoms, 42 bands, 66 irreducible k-points): 8 s on 4 vCPUs (Intel Xeon).", "BoltzTraP2, band interpolation and search for valleys (40 atoms, 42 bands, 66 irreducible k-points): 2 s on 4 vCPUs (Intel Xeon).", "Together these used 13 vCPU-minutes and 6 s of an H100."]}}